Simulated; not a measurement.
{"material": "anatase TiO₂ with 1 Er for Ti and 1 F for O in 8 formula units, in the lowest arrangement found, stress-free", "wanted": "its permittivity, soft modes and gap, as a capacitor's dielectric", "series": ["anatase TiO₂ with 1 M for Ti and 1 F for O in 8 formula units, in the lowest arrangement found, stress-free: M changes", "anatase TiO₂ with 1 Er for Ti in 8 formula units, made neutral, in the lowest arrangement found, stress-free: what makes it neutral changes", "anatase TiO₂ with n times 1 Er for Ti and 1 F for O, in the lowest arrangement found, stress-free: the share changes"], "method": "Plane-wave PAW DFT in VASP 6.6.1 (a patched build, r10), at 0 K and without spin, in a neutral periodic cell, Ti₇ErO₁₅F. It has a cutoff of 600 eV, mostly the GW potentials, a correction for Pulay stress, and 8 k-points, moved a quarter of a step off Γ. The 4f shell of Er is held in the core. The learned potential PET-MAD relaxed all 5 distinct arrangements of the added and missing atoms. It then searched for distortions from 184 shaken starts, and PBEsol relaxed its lowest minimum. The arrangements had two searches, of which the second and longer favoured symmetric ones, and replaced the first only if PBEsol put it 3 meV per formula unit lower. Each functional relaxed the atoms and the lattice itself, and went on downhill wherever a vibration at Γ was unstable, alone or with a strain, whose stiffness was taken from the learned potential. So only distortions with this cell's period were tried. Force constants are by central differences: along all 69 directions in PBEsol, and along the soft and polar ones (16 in r²SCAN+rVV10 and 21 in the LDA) in the others, with PBEsol's between the rest. Optical permittivities and Born charges are by perturbation theory, which VASP doesn't have for meta-GGAs. So each permittivity that is labelled r²SCAN+rVV10 has that functional's structure and forces, but PBEsol's optical part and Born charges on that structure. For fields of 1 MV/cm, the atoms are relaxed at fixed strain under the field's forces on their zero-field Born charges, with the symmetry that the field leaves. Gaps are on a finer mesh through Γ. A hybrid's is for the r²SCAN+rVV10 structure, as PBEsol's gap there plus the hybrid's change from it on a coarse mesh. The dielectric-dependent hybrid is PBE0 with its share of exact exchange set to 1 over PBEsol's mean optical permittivity there.", "definitions": "Permittivities are relative and at fixed strain, for one domain with classical ions at 0 K, and have no part from moving walls, hopping defects or carriers. a, b and c are the conventional axes of the ideal anatase structure, as this cell deforms them. Where it shears them, values along a, b and c are along the three perpendicular directions that lie nearest to them. A mean is a third of the trace. A numerical range is for every force constant being 0.1 eV/Å² stiffer or softer, and a permittivity is given as over a value where a direction that carries a dipole is too flat to resolve. The permittivity between two fields is the change in electric displacement over the change in field, each applied to the relaxed cell. An axis's soft mode is the lowest transverse vibration that gives at least a tenth of the ions' permittivity along it, or else the one that gives most. Where several give about a tenth, a slight change in the forces can change which that is. A negative frequency is an imaginary one. A polar distortion is one that allows a polarisation which the ions on their ideal sites wouldn't, and may be only a dopant's off-centring. Shifts are from the nearest ideal sites, less the anions' mean shift. Their polarisation has no part from the electrons, and includes that of the atoms that move around a dopant or vacancy, which isn't ferroelectricity. Space groups hold within 0.012 Å, and coordinations are Hoppe's effective ones. A cell's framework is the bonds of the cations on Ti's sites, up to 1.3 times each one's mean length. The cell counts as its phase while it keeps most of the ideal framework's bonds, gains few others, and keeps roughly its shape, so it may be tilted, distorted, or rebuilt around a dopant.", "known_errors": ["Against measurements, where the first method is judged by marks that were set beforehand. In these checks alone, a cell with any polar distortion counts as having a 1/ε of 0, since none of the measured crystals is ferroelectric.", "1/ε of rutile, anatase, SnO₂ and GeO₂ at room temperature, in r²SCAN+rVV10, PBEsol and the LDA: 7 values are off by a mean 27%, 31% and 21%, or with signs −23%, −31% and −19% (mark 20%). That misses.", "1/ε of rutile, titanates and BaZrO₃ under 50 K, in r²SCAN+rVV10, PBEsol and the LDA: 6 values are off by a mean 32%, 49% and 31%, or with signs −27%, −49% and −2.7% (mark 20%). That misses.", "1/ε between undoped oxides or their axes, in r²SCAN+rVV10, PBEsol and the LDA: 20 changes are off by 23%, 24% and 26% of their mean size (mark 50%); the sign is right in 20, 20 and 20 of 20 (mark 80%). That passes. Scored again afterwards, with each polar cell's own permittivity: 20 changes are off by 24%, 26% and 26% of their mean size; the sign is right in 20, 19 and 20 of 20.", "1/ε with doping or alloying, in rutile, perovskites and MgO, where Al in rutile has only a sign, in r²SCAN+rVV10, PBEsol and the LDA: 7 changes are off by 132%, 122% and 136% of their mean size (mark 50%); the sign is right in 8, 5 and 7 of 10 (mark 80%). That misses. Scored again afterwards, with each polar cell's own permittivity: 7 changes are off by 62%, 72% and 63% of their mean size; the sign is right in 8, 6 and 7 of 10.", "SrTiO₃'s permittivity between ±1 MV/cm at room temperature, from a fit that is probably extrapolated, and which of two directions in rutile a field lowers more, in r²SCAN+rVV10, PBEsol and the LDA: 1 value is off by 39%, 54% and 17%, or with signs 39%, 54% and 17% (mark 30%); the sign is right in 1, 1 and 1 of 1 (mark 100%). That misses.", "Undoped oxides' soft modes at room temperature, in r²SCAN+rVV10, PBEsol and the LDA: 11 values are off by a mean 17%, 27% and 15%, or with signs −14%, −27% and −9% (mark 15%). That misses.", "Undoped oxides' lattice constants at room temperature, in r²SCAN+rVV10, PBEsol and the LDA: 12 values are off by a mean 0.2%, 0.3% and 1.2%, or with signs −0.2%, −0.3% and −1.2% (mark 0.5%). That passes.", "Undoped oxides' optical permittivity, which for the first method is PBEsol's on its structure, in r²SCAN+rVV10, PBEsol and the LDA: 7 values are off by a mean 15%, 16% and 15%, or with signs 15%, 16% and 15% (mark 10%). That misses.", "Undoped oxides' gaps, mostly optical ones, in HSE06, the dielectric-dependent hybrid, r²SCAN+rVV10, PBEsol and the LDA: 18 values are off by a mean 8%, 6%, 29%, 42% and 40%, or with signs −2.6%, 3.0%, −29%, −42% and −40% (mark 10%); 11 changes are off by 38%, 20%, 38%, 48% and 43% of their mean size (mark 50%); the sign is right in 10, 11, 10, 9 and 10 of 11 (mark 80%). That passes.", "A ferroelectric cell's permittivity is that of one frozen domain. So a dopant or strain that makes it more polar can lower it here, and yet raise it at room temperature, by bringing the Curie point nearer. No such permittivity has a check against measurements.", "A finer k-mesh moved a soft mode's force constant by up to 0.1 eV/Å² in rutile, anatase and SrTiO₃, which is about 3% of a permittivity of 100, and 30% of one of 1,000. Equivalent axes can differ by as much. Four cases were repeated whole on finer meshes, which moved their gaps by under 1%.", "In the first 63 repeats in Quantum ESPRESSO, with other potentials, PBEsol's 1/ε differed by a median 3%. Soft crystals differed more: KTaO₃'s permittivity was about 330 here and 2,500 there, and BaO's 109 and 75.", "A doped cell is one arrangement, and not an average over them. So the arrangement, and the cell's shape, can decide the sign of a change, and of a trend with the share.", "The learned potential slightly favours polar forms. Of the first 135 cells that were searched again from another seed, two ended lower, by 1 and 4 meV per formula unit. "], "doubts": ["Some of these results are doubtful; see the notes after them."], "static_permittivity_along_a_b_c": {"r²SCAN+rVV10": [43.5, 190, 22.9], "PBEsol": [48.3, 325, 24.4], "LDA": [36.5, 85.0, 22.9]}, "mean_static_permittivity": {"r²SCAN+rVV10": 85.4, "PBEsol": 133, "LDA": 48.2}, "optical_permittivity_along_a_b_c": {"PBEsol on the r²SCAN+rVV10 structure": [5.78, 6.25, 5.66], "PBEsol": [5.77, 6.24, 5.66], "LDA": [5.8, 6.27, 5.68]}, "along b (the most polarisable axis in PBEsol)": {"static_permittivity's_numerical_range": {"r²SCAN+rVV10": [156, 299], "PBEsol": [236, 660], "LDA": [78.3, 101]}, "permittivity_between_fields_of_±1_MV_per_cm": {"r²SCAN+rVV10": 114, "PBEsol": 123, "LDA": 78.2}, "polarisation_gained_in_each_field_uC_per_cm2": {"r²SCAN+rVV10": [9.97, 9.97], "PBEsol": [10.8, 10.8], "LDA": [6.83, 6.83]}, "energy_stored_in_each_field_J_per_cm3": {"r²SCAN+rVV10": [4.04, 4.04], "PBEsol": [4.01, 4.01], "LDA": [3.24, 3.24]}}, "soft_mode_along_a_b_c_per_cm": {"r²SCAN+rVV10": [134, 46, 261], "PBEsol": [125, 32, 253], "LDA": [270, 53, 356]}, "its_share_of_the_ions'_permittivity": {"r²SCAN+rVV10": [0.13, 0.42, 0.11], "PBEsol": [0.15, 0.48, 0.11], "LDA": [0.34, 0.17, 0.22]}, "the_cell's_lowest_and_highest_optical_vibration_per_cm": {"PBEsol": [32, 812]}, "gap_eV": {"r²SCAN+rVV10": 2.5, "PBEsol": 2.11, "LDA": 2.1, "HSE06": 3.66, "dielectric-dependent hybrid": 3.66}, "dielectric-dependent_hybrid's_share_of_exact_exchange": 0.17, "space_group": {"r²SCAN+rVV10": "Cmm2, whose arrangement is itself polar", "PBEsol": "Cm, with a polar distortion", "LDA": "Cm, with a polar distortion"}, "a_b_c_A": {"r²SCAN+rVV10": [3.777, 3.824, 9.966], "PBEsol": [3.776, 3.82, 9.97], "LDA": [3.745, 3.784, 9.896]}, "angles_deg": {"r²SCAN+rVV10": [90.0, 90.0, 90.0], "PBEsol": [90.0, 90.2, 90.0], "LDA": [90.0, 90.6, 90.0]}, "volume_per_formula_unit_A3": {"r²SCAN+rVV10": 35.98, "PBEsol": 35.95, "LDA": 35.05}, "mean_polar_shift_of_Ti_along_a_b_c_A": {"r²SCAN+rVV10": [0.0, 0.0, 0.051], "PBEsol": [-0.005, 0.0, 0.05], "LDA": [-0.012, 0.0, 0.052]}, "polarisation_of_the_ions'_shifts_by_formal_charges_uC_per_cm2": {"r²SCAN+rVV10": 4.7, "PBEsol": 4.8, "LDA": 5.4}, "what_explains_them_in_r²SCAN+rVV10": {"by_element": {"Ti": {"mean_bond_A": 1.937, "shortest_bond_A": 1.863, "coordination": 5.8, "largest_shift_A": 0.27, "mean_PBEsol_born_charge_along_a_b_c_e": [6.1, 6.47, 5.54]}, "Er": {"mean_bond_A": 2.194, "shortest_bond_A": 2.106, "coordination": 5.8, "largest_shift_A": 0.02, "mean_PBEsol_born_charge_along_a_b_c_e": [3.55, 4.27, 4.27]}, "O": {"largest_shift_A": 0.37, "mean_PBEsol_born_charge_along_a_b_c_e": [-2.85, -3.25, -2.81]}, "F": {"largest_shift_A": 0.63, "mean_PBEsol_born_charge_along_a_b_c_e": [-3.52, -0.87, -0.91]}}, "framework's_bonds": {"ideal": 48, "lost": 1, "new": 0}, "valence_edge": {"over_the_mean_potential_at_the_oxygen_cores_eV": 122.25, "elements'_shares": {"O": 0.94}}, "conduction_edge": {"over_the_mean_potential_at_the_oxygen_cores_eV": 124.76, "elements'_shares": {"Ti": 0.98}}}, "changes": {"from": "anatase TiO₂, stress-free", "1000 over the mean static permittivity": {"r²SCAN+rVV10": -9.3, "PBEsol": -11.8, "LDA": -1.6, "methods_agree_on_the_sign": "yes"}, "the permittivity between fields of ±1 MV/cm along the most polarisable axis": {"r²SCAN+rVV10": 56.7, "PBEsol": 60.4, "LDA": 25.1, "methods_agree_on_the_sign": "yes"}, "the gap, in eV": {"r²SCAN+rVV10": -0.05, "PBEsol": -0.03, "LDA": -0.01, "HSE06": -0.03, "dielectric-dependent hybrid": 0.16, "methods_agree_on_the_sign": "no"}}, "r²SCAN+rVV10_structure": {"cell_A": [[3.777, 3.824, 0.0], [3.777, -3.824, 0.0], [-0.001, 0.0, -9.966]], "fractional_positions": {"Ti": "0.0000 0.5000 0.4989; 0.5000 0.0000 0.4989; 0.2405 0.2405 0.2646; 0.2468 0.7532 0.7370; 0.7532 0.2468 0.7370; 0.7595 0.7595 0.2646; 0.5000 0.5000 0.9744", "Er": "0.0000 0.0000 0.9995", "O": "0.0000 0.5000 0.2982; 0.0000 0.5000 0.6956; 0.0000 0.0000 0.7698; 0.5000 0.0000 0.2982; 0.2851 0.2851 0.0700; 0.2354 0.2354 0.4597; 0.5000 0.0000 0.6956; 0.0000 0.0000 0.2232; 0.2620 0.7380 0.5358; 0.2609 0.7391 0.9317; 0.5000 0.5000 0.7773; 0.7380 0.2620 0.5358; 0.7149 0.7149 0.0700; 0.7646 0.7646 0.4597; 0.7391 0.2609 0.9317", "F": "0.5000 0.5000 0.2729"}}, "notes_on_the_results": {"doubts": ["In r²SCAN+rVV10 and PBEsol a vibration that carries a dipole is so soft that the static permittivity along b (the most polarisable axis in PBEsol) is uncertain by more than 20%.", "The functionals differ more than twofold on the static permittivity along b (the most polarisable axis in PBEsol).", "The cell has a polar distortion in PBEsol and the LDA but not in r²SCAN+rVV10, so their static permittivities may lie on opposite sides of a polar instability.", "In r²SCAN+rVV10, PBEsol and the LDA the cell is polar, so its permittivity may be a frozen ferroelectric's, and far from that at room temperature."]}, "run_times": ["a search with the learned potential PET-MAD (24 atoms): 128 s on 16 vCPUs (AMD EPYC).", "a search with the learned potential PET-MAD (24 atoms): 173 s on 32 vCPUs (AMD EPYC).", "PBEsol relaxation in VASP, 2 runs (24 atoms): 271 to 320 s each on 16 vCPUs (AMD EPYC).", "PBEsol forces on displaced atoms in VASP, 4 runs (24 atoms): 903 to 1,256 s each on 16 vCPUs (AMD EPYC).", "r²SCAN+rVV10 relaxation in VASP (24 atoms): 1,349 s on 16 vCPUs (AMD EPYC).", "PBEsol permittivity and Born charges by perturbation theory in VASP, 2 runs (24 atoms): 582 to 950 s each on 16 vCPUs (AMD EPYC).", "r²SCAN+rVV10 forces on displaced atoms in VASP, 3 runs (24 atoms): 671 to 1,017 s each on 16 vCPUs (AMD EPYC).", "r²SCAN+rVV10 relaxation under constant forces in VASP, 2 runs (24 atoms): 792 to 1,337 s each on 16 vCPUs (AMD EPYC).", "r²SCAN+rVV10 levels on a fine mesh in VASP (24 atoms): 645 s on 16 vCPUs (AMD EPYC).", "PBEsol relaxation under constant forces in VASP (24 atoms): 459 s on 16 vCPUs (AMD EPYC).", "PBEsol levels on a fine mesh in VASP, 2 runs (24 atoms): 271 to 279 s each on 16 vCPUs (AMD EPYC, Intel Xeon).", "LDA relaxation in VASP (24 atoms): 636 s on 16 vCPUs (AMD EPYC).", "LDA forces on displaced atoms in VASP, 4 runs (24 atoms): 144 to 967 s each on 16 vCPUs (AMD EPYC).", "LDA permittivity and Born charges by perturbation theory in VASP (24 atoms): 635 s on 16 vCPUs (AMD EPYC).", "LDA relaxation under constant forces in VASP (24 atoms): 230 s on 16 vCPUs (AMD EPYC).", "LDA levels on a fine mesh in VASP (24 atoms): 283 s on 16 vCPUs (AMD EPYC).", "HSE06 single point in VASP (24 atoms): 504 s on 32 vCPUs (AMD EPYC).", "dielectric-dependent hybrid single point in VASP (24 atoms): 659 s on 32 vCPUs (AMD EPYC)."]}